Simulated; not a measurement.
{"formula": "YbPdZn", "space_group": "Pnma", "property": "relaxed structure and formation energy", "method": {"name": "r²SCAN", "program": "our DFT code", "known_error": "On alloys and other crystals with few anions or none in our tests, it missed measured formation enthalpies by 0.05 eV per atom and volumes by 1.5% on average. Its competing phases and elements may have used any of our builds. Put on one zero, their energies agreed within 0.13 meV per atom in nine of ten, but about one magnetic run in fifty ended in another state."}, "notes": ["The values with spin–orbit coupling rest on a further run, with no atom moved. All the others leave it out. In our tests on six compounds, our DFT code and VASP differed by 0.01 eV per atom on average in the coupling's effect on the formation energy.", "The hull is built from a list of measured and predicted phases of these elements, in the same method. Most of those were relaxed by a learned potential and then loosely by DFT, which in a few left the potential's cell as it was.", "In our tests the cohesive energies of 22 transition metals missed by 0.4 eV per atom on average, and a compound carries its elements' errors in proportion.", "The states at the Fermi level are averaged over about 0.1 eV.", "The formation energy is relative to fcc Yb, fcc Pd (ferromagnetic in r²SCAN, unlike the real metal; the moments lower that metal by about 10 meV per Pd atom) and hcp Zn.", "r²SCAN binds trivalent Yb too weakly, by about 0.6 eV for each Yb atom beyond its usual error, and divalent YbCl₂ by 0.4, in our tests against measurement. It also puts Yb's filled 4f levels too high, which narrows the gap of a compound of divalent Yb or closes it."], "caution": "Some of these results are doubtful; see the notes after them.", "values": {"formation_energy_eV_per_atom": -0.735, "energy_above_hull_meV_per_atom": 0, "cohesive_energy_eV_per_atom": 3.27, "band_gap_eV": 0.0, "states_at_fermi_level_per_eV_per_atom": 0.67, "unenhanced_sommerfeld_coefficient_mJ_per_K2_per_mol_of_atoms": 1.58, "density_g_per_cm3": 9.92, "volume_Å3_per_atom": 19.25, "magnetic_order": "none", "formation_energy_with_spin_orbit_eV_per_atom": -0.747, "band_gap_with_spin_orbit_eV": 0.0, "states_at_fermi_level_with_spin_orbit_per_eV_per_atom": 1.49, "dimensions_of_bonding": 3, "is_polar": false, "nearest_neighbours_Å": {"Pd–Zn": 2.6, "Yb–Pd": 2.96}, "neighbours": {"Yb": "5 Pd (1 at 2.96, 2 at 2.98 and 2 at 3.03 Å), 6 Zn at 3.09 to 3.24 Å and 4 Yb (2 at 3.59 and 2 at 3.67 Å)", "Pd": "4 Zn (2 at 2.60, 1 at 2.62 and 1 at 2.66 Å) and 5 Yb (1 at 2.96, 2 at 2.98 and 2 at 3.03 Å)", "Zn": "4 Pd (2 at 2.60, 1 at 2.62 and 1 at 2.66 Å), 6 Yb at 3.09 to 3.24 Å and 2 Zn at 3.26 Å"}, "lowest_mixture_of_other_formulas": [{"formula": "Yb2Pd2Zn", "space_group": "Immm", "share_of_atoms": 0.625, "formation_energy_eV_per_atom": -0.793, "structure_is_from": "OQMD"}, {"formula": "YbPd2Zn3", "space_group": "P6/mmm", "share_of_atoms": 0.25, "formation_energy_eV_per_atom": -0.627, "structure_is_by_analogy": true}, {"formula": "YbZn2", "space_group": "Imma", "share_of_atoms": 0.125, "formation_energy_eV_per_atom": -0.387, "structure_is_from": "the Materials Project"}], "energy_above_that_mixture_meV_per_atom": -34}, "structure": {"cell": {"a": 6.944, "b": 4.255, "c": 7.818}, "sites": [["Yb", "4c", 0.0206, 0.25, 0.1907], ["Pd", "4c", 0.2774, 0.25, 0.8894], ["Zn", "4c", 0.1586, 0.25, 0.5715]], "relaxed_in": "r²SCAN", "before_relaxation": {"source": "a calculated one from the Materials Project", "space_group": "Pnma", "cell": {"a": 6.988, "b": 4.373, "c": 7.778}, "sites": [["Yb", "4c", 0.0164, 0.25, 0.1927], ["Pd", "4c", 0.2818, 0.25, 0.8926], ["Zn", "4c", 0.1619, 0.25, 0.5738]]}}, "notes_on_the_results": {"notes": ["DFT reaches this structure both by itself and after a learned potential has taken the relaxation's first steps. No distortion of lower symmetry was looked for, except any that an order of spins or orbitals brings, so the crystal may be unstable against one.", "Learned potentials relaxed some other structures of this formula and put them higher, and DFT didn't calculate them, so one may still be lower. The nearest is in space group P-62m, and is estimated to lie about 25 meV per atom higher.", "The relaxed crystal is itself among the listed phases, one from the Materials Project, and the Materials Project or the COD lists a sample in its space group.", "No lower state came from starting with parallel or opposed spins.", "Spin–orbit coupling's change in the states at the Fermi level is so large that it may come from a sharp peak in the density of states, and is then unreliable."]}, "run_times": {"relaxation_and_ground_state": ["Our DFT code, r²SCAN single point, 3 runs (12 atoms, spin-polarised): from 71 s (54 k-points) to 1.9 min (144 k-points, light settings) on 4 vCPUs (AMD EPYC), summing to 4.5 min.", "Our DFT code, r²SCAN relaxation, 2 runs (12 atoms): 18 s (160 k-points, 7 steps) and 23 s (400 k-points, 5 steps) on 16 vCPUs (AMD EPYC).", "Our DFT code, r²SCAN relaxation (12 atoms, 60 k-points, 4 steps): 17 s on 4 vCPUs (AMD EPYC).", "Our DFT code, r²SCAN single point, 5 runs (12 atoms, 144 k-points, light settings): from 17 s to 42 s (spin-polarised) on 4 vCPUs (AMD EPYC), summing to 2.6 min.", "Our DFT code, r²SCAN single point, 4 runs: from 13 s (12 atoms, 400 k-points) to 29 s (24 atoms, 72 k-points, spin-polarised, light settings) on 16 vCPUs (AMD EPYC), summing to 80 s.", "Our DFT code, r²SCAN single point with band energies (12 atoms, 224 k-points, bands at 184 k-points): 17 s on 16 vCPUs (AMD EPYC).", "Our DFT code, r²SCAN single point with density of states (12 atoms, 108 k-points, 864-point k-mesh for the density of states): 18 s on 16 vCPUs (AMD EPYC).", "Our DFT code, r²SCAN+SOC single point with density of states (12 atoms, 108 k-points, 864-point k-mesh for the density of states): 50 s on 16 vCPUs (AMD EPYC).", "Together these used 84 vCPU-minutes."]}}